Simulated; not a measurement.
{"formula": "CeZn5", "space_group": "P6/mmm", "property": "altermagnetism and spin splitting", "method": {"name": "r²SCAN", "program": "dft", "known_error": "Its classing of a given order agreed with a second analysis for all 137 antiferromagnets in our tests, so it is as sure as the calculated order and structure."}, "notes": ["These values belong to the calculated collinear order, which may well not be the real one, and another order would have others.", "The remaining notes are on the crystal's structure and ground state.", "r²SCAN leaves the 4f electron of trivalent Ce at the Fermi level, which can make an insulator a metal. A partly filled 4f shell has several states in r²SCAN, and a calculation can end in one that is up to 0.1 eV per atom above the lowest.", "r²SCAN can give a metal moments that are too large, or that the real one lacks, and can choose the wrong order."], "caution": "The crystal's structure or ground state is in some doubt; see the notes after the results.", "structure": {"cell": {"a": 5.363, "c": 4.201}, "sites": [["Ce", "1a", 0, 0, 0], ["Zn", "2c", "1/3", "2/3", 0], ["Zn", "3g", 0.5, 0, 0.5]], "relaxed_in": "r²SCAN", "starting_structure": "a measured one from the Crystallography Open Database"}, "values": {"is_altermagnet": false, "largest_spin_moment_within_a_sphere_μB": 0.99}, "ground_state": {"method": "r²SCAN", "program": "dft", "energy_above_hull_meV_per_atom": 0, "magnetic_order": "antiferromagnetic", "kind_of_order_is_decided_in_this_method": false}, "notes_on_the_results": {"notes": ["In the calculated order, spins are parallel out to 4.20 Å, and opposed in 2/3 of the Ce–Ce pairs at 5.36 Å and in 2/3 at 6.81 Å. The real crystal's pattern can be another.", "It isn't an altermagnet, since a translation takes one spin's atoms to the other's, which makes the two spins' bands the same at every k-point. None of the orders that were searched is one.", "The remaining notes are on the crystal's structure and ground state.", "Learned potentials relaxed some other structures of this formula and put them higher, and DFT didn't calculate them, so one may still be lower.", "The magnetic order is undecided, since the states that were compared may fill their orbitals differently."]}}